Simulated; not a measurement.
{"formula": "Mn2Ta2O7", "space_group": "C2/m", "property": "band gap and magnetic moments under pressure", "method": {"name": "r²SCAN+U (U = 1.7 eV on Mn), from cells of slightly less and more volume with the shape and atoms relaxed, at 0 K", "program": "dft", "known_error": "In our tests of r²SCAN on nine mostly stiff crystals without moments, the gap's dE/d ln V was on average 1.0 eV from the measured one and its dE/dP 7 meV per GPa, though a soft crystal's error per GPa can be many times that, and those tests say nothing of a magnet's slopes."}, "notes": ["The slopes leave out spin–orbit coupling, which can change them.", "The remaining notes are on the crystal's structure and ground state.", "In our tests on oxides of divalent Mn or Ni, the gap in r²SCAN with a U was mostly too narrow, by up to 1.8 eV.", "r²SCAN+U can choose the wrong magnetic order, or give one to a crystal that really has none."], "caution": "The crystal's structure or ground state is in some doubt; see the notes after the results.", "structure": {"cell": {"a": 6.615, "b": 9.021, "c": 5.372, "beta": 100.66}, "sites": [["Mn", "4g", 0, 0.3095, 0], ["Ta", "4i", 0.256, 0, 0.391], ["O", "2c", 0, 0, 0.5], ["O", "4i", 0.4368, 0, 0.7174], ["O", "8j", 0.2263, 0.1715, 0.2019]], "relaxed_in": "r²SCAN+U (U = 1.7 eV on Mn)", "starting_structure": "a calculated one from the Alexandria database"}, "values": {"gap_slope_with_pressure_meV_per_GPa": -60.1, "gap_slope_with_log_volume_eV": 5.54, "least_direct_gap_slope_with_log_volume_eV": 3.87, "log_moment_slope_with_log_volume": 0.04, "hydrostatic_bulk_modulus_GPa": 92.2}, "ground_state": {"method": "r²SCAN+U", "program": "dft", "energy_above_hull_meV_per_atom": 65, "band_gap_eV": 3.22, "band_gap_with_spin_orbit_eV": 3.2, "magnetic_order": "antiferromagnetic"}, "notes_on_the_results": {"notes": ["With 2% less and more volume (steps of 0.02 in ln V), and the shape and atoms relaxed, in the same magnetic order, the pressure changes by +1.84 and −1.84 GPa, which is a bulk modulus of 92.2 GPa. Each 1% of volume changes a by −0.06%, b by 0.84% and c by 0.25%, and the angles too.", "The r²SCAN+U gap changes by −106 meV when squeezed and by +115 meV when stretched, so dE/d ln V is 5.54 eV and dE/dP is −60.1 meV per GPa.", "The least direct gap changes by −75 meV when squeezed and by +80 meV when stretched, so its dE/d ln V is 3.87 eV and its dE/dP is −42.0 meV per GPa.", "The integral of the spin density's size, which is 0.90 μB per atom, changes by −0.09% when squeezed and by +0.09% when stretched, so d ln m/d ln V is 0.04.", "The remaining notes are on the crystal's structure and ground state.", "Learned potentials relaxed some other structures of this formula and put them higher, and DFT didn't calculate them, so one may still be lower."]}, "run_times": {"this_property": ["r²SCAN+U relaxation in a fixed cell, 9 runs (22 atoms, 147 k-points, spin-polarised): from 23 s (6 steps) to 46 s (5 steps) on 16 vCPUs (AMD EPYC), summing to 5.0 min.", "r²SCAN+U single point with band energies, 3 runs (22 atoms, 147 k-points, spin-polarised): from 23 s (bands at 55 k-points) to 29 s (bands at 62 k-points) on 16 vCPUs (AMD EPYC), summing to 75 s.", "Together these used 99 vCPU-minutes."]}}